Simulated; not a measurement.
{"formula": "BeSnAs2", "space_group": "I-42d", "property": "point defect", "of": {"defect": "As on Sn's site"}, "method": {"name": "r²SCAN supercell at one k-point, searched from several starting structures in PBEsol, corrected for its size, and set against HSE06's band edges", "program": "VASP 6.6.1, with our DFT code for the band edges and the permittivity, and pydefect 0.10.1 for the correction", "known_error": "This sort of defect wasn't checked systematically, but donors' levels deeper than 0.1 eV were 0.4 eV from measured ones on average, and anion vacancies' 0.6 eV; formation energies were 0.5 eV off for Schottky and Frenkel pairs, nearly all in halides, and a like calculation of neutral oxygen vacancies was 0.8 eV off."}, "notes": ["Charges from +1 to −1 were calculated, in a supercell of 48 atoms whose images lie 10.5 Å apart. There, at one mean-value k-point, away from Γ, VASP relaxed seven defect structures with PBEsol, and then, with r²SCAN, the best at each charge that the defect held. A relaxation stops, often at its first step in the second functional, once it is predicted to gain under 4 meV more in the first or 8 meV in the second, and that gain is counted. One that runs out of steps may have up to 50 meV left. The size correction (after Kumagai and Oba) uses a static permittivity of 13.2 to 13.3 by axis.", "The remaining notes are on the crystal's structure and ground state.", "With spin–orbit coupling a gap in r²SCAN is usually too narrow, so it needn't be nearer the real one than the gap without."], "caution": "Some of these results are doubtful; see the notes after them.", "values": {"host_band_gap_eV": 1.33, "stable_charges": [1, 0, -1], "transition_levels": [{"charges": "+1/0", "above_valence_band_eV": 0.55, "below_conduction_band_eV": 0.79}, {"charges": "0/-1", "above_valence_band_eV": null, "below_conduction_band_eV": null}], "formation_energy_with_fermi_level_at_valence_band_top_eV": {"+1": 0.39, "0": 0.93, "-1": null}, "formation_energy_with_fermi_level_in_mid_gap_eV": 0.93, "growth_for_these_energies": {"favours_the_defect": "most", "chemical_potentials_from_elements_at_0_K_eV": {"As": 0.0, "Sn": -0.29}, "in_equilibrium_with": ["elemental As", "solid BeAs₂ (structure by analogy)"]}, "opposite_growth": {"chemical_potentials_from_elements_at_0_K_eV": {"As": -0.5, "Sn": 0.0}, "in_equilibrium_with": ["elemental Be", "elemental Sn"], "adds_to_formation_energy_eV": 0.79}, "unpaired_electrons": {"+1": 0, "0": 1, "-1": 0}, "capture_of_a_carrier": {"charge_before": 1, "captures": "electron", "zero_phonon_line_eV": 0.79, "relaxation_energy_eV": 0.15, "mean_phonon_energy_meV": 27, "huang_rhys_factor": 5.7, "classical_barrier_to_nonradiative_capture_eV": 0.67, "emission_peak_if_radiative_eV": 0.64, "emission_width_at_300_K_eV": 0.22}}, "structure": {"cell": {"a": 5.613, "c": 11.295}, "sites": [["Be", "4a", 0, 0, 0], ["Sn", "4b", 0, 0, 0.5], ["As", "8d", 0.1974, 0.25, 0.125]], "relaxed_in": "r²SCAN", "starting_structure": "a calculated one from the Materials Project"}, "ground_state": {"method": "r²SCAN", "program": "our DFT code", "energy_above_hull_meV_per_atom": 0, "magnetic_order": "none"}, "notes_on_the_results": {"notes": ["Aligned by the mean electrostatic potential, HSE06's valence-band top lies 0.19 eV below r²SCAN's, and its conduction-band bottom 0.16 eV above r²SCAN's, whose gap is 0.98 eV with the supercell's settings. These values leave out spin–orbit coupling, which narrows the ground state's gap by 0.11 eV. Unless it is said below, a deep level stays put while those edges move, so its depth changes by that edge's shift.", "At a charge of +1, it has 4 As at 2.50 Å, where Sn had 4 As at 2.62 Å. At a charge of 0, with one unpaired electron and 72% of the atoms' spin on five As, it has 4 As at 2.56 Å, where Sn had 4 As at 2.62 Å. At a charge of −1, it has 4 As at 2.60 to 2.64 Å, where Sn had 4 As at 2.62 Å.", "At a charge of +1 the defect can capture an electron from the conduction-band bottom, which frees 0.79 eV. The atoms then move, by 1.6 amu^½ Å in mass-weighted distance, and give 0.15 eV to phonons, so the emission peaks at 0.64 eV. Of that relaxation, 0.02 eV is the correction for the cell's size, mostly for the ions' polarisation beyond it. The motion and its forces are only those within the cell. By the forces that set off that motion, the phonons' mean energy is 27 meV, and so the Huang–Rhys factor is 5.7. That makes the band 0.15 eV wide at half its height in the cold, and 0.22 eV at 300 K. The two states' parabolas cross 0.67 eV up, which is the classical barrier to capture without light. Any error in HSE06's gap passes into these energies. Stiff modes rule the phonons' mean energy, so the Huang–Rhys factor is a lower bound. In our tests in GaN, this method's emission peaks were 0.15 to 0.9 eV too low.", "These numbers aren't settled, and are only for information. With the Fermi level at the valence-band top, the formation energy came out at 1.83 eV at a charge of −1. Counted from the valence-band top, the runs put the level (0/−1) at 0.90 eV.", "The energy at a charge of −1 and the levels beside it aren't settled, since they turn on whether one of its orbitals shifts with a band edge from r²SCAN to HSE06. Only the nearest neighbours are listed, so longer bonds may be left out.", "The remaining notes are on the crystal's structure and ground state.", "At its size, the gap in r²SCAN is typically 20 to 40% too narrow, by our tests, and can be under half the real one."]}, "run_times": {"this_property": ["Our DFT code, r²SCAN single point (8 atoms, 75 k-points): 9 s on 4 vCPUs (Intel Xeon Platinum 8375C).", "Our DFT code, HSE06 single point with band energies, 2 runs (8 atoms, 75 k-points, bands at 1 k-point): 29 s each on 16 vCPUs.", "Our DFT code, r²SCAN single point with band energies (8 atoms, 5×5×5 k-mesh, bands at 4 k-points): 6 s on 4 vCPUs (AMD EPYC).", "Our DFT code, r²SCAN DFPT Γ-point phonons, permittivity and Born charges with their ground state (8 atoms, 147 k-points, 8×8×8 k-mesh for the density and further k-points of its own for the field's response): 5.8 min on 4 vCPUs (Intel Xeon Platinum 8375C).", "pydefect, finite-size charge corrections, 9 runs: 2 to 3 s each on 4 vCPUs (AMD EPYC), summing to 21 s.", "Its runs, timed or not, include those on the perfect crystal, and any on an element, but not those behind its hull of competing phases."]}}